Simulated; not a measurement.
{"formula": "Y2AgZn3Ga4", "space_group": "P-4m2", "property": "orbital make-up of the electronic states", "method": {"name": "r²SCAN, with Löwdin's projections of the states", "program": "our DFT code", "known_error": "In our tests on 61 crystals, our DFT code and VASP agreed within 0.05 eV on a centre and 1 point on a share nine times in ten, but another choice of orbitals often changes a share by 10 to 60% of itself, and typically moves a centre by 0.1 eV, or by 0.3 for an early metal's d and 0.7 for a metal's p."}, "notes": ["Our DFT code projects the states on free atoms' orbitals, made orthogonal by Löwdin's method, and our own script averages over energy, so counts and shares are approximate.", "A shell's centre is the mean energy of the middle 80% of its filled states, over all its element's atoms, and its marks are the means around their 10% and 90% points. Its count includes its share of the bonds, so a formally empty shell has one too.", "In our tests against measurement (in arXiv:1505.05245 and arXiv:2007.11150), r²SCAN put the d states of Zn and Cd 1.6 to 3.2 eV too high.", "Energies are from the Fermi level, and states are counted down to −12 eV, or −17 for Y 4d, Zn 3d, Ga 4s and Ga 4p. A shell may have gaps between its marks, so its centre is a mean and needn't be a level. Weight in a distant band can pull a mark far out, and the centre too.", "Densities of states are of both spins, and are converged to about 5%, except beside narrow peaks and in dips. Those at the Fermi level are averaged over about 0.1 eV, so beside a steep edge they take in its tail.", "The rest of the states lies in shells that aren't named, such as most elements' outer s, or in no orbital, as between the atoms. Most metals' empty p shells aren't projected on, so their neighbours' counts and shares take in part of that weight.", "The d shell of Y is wide enough to take in part of the neighbours' states, so its weight in the filled states and at the Fermi level can be too high."], "structure": {"cell": {"a": 4.127, "c": 10.766}, "sites": [["Y", "2g", 0, 0.5, 0.2531], ["Ag", "1a", 0, 0, 0], ["Zn", "1b", 0.5, 0.5, 0], ["Zn", "2g", 0, 0.5, 0.6372], ["Ga", "1c", 0.5, 0.5, 0.5], ["Ga", "1d", 0, 0, 0.5], ["Ga", "2g", 0, 0.5, 0.8586]], "relaxed_in": "r²SCAN", "starting_structure": "a calculated one from the Alexandria database"}, "values": {"filled_shells": {"Y 4d": {"electrons_per_atom": 2.2, "centre_eV": -2.24, "lower_mark_eV": -7.0, "upper_mark_eV": -0.3}, "Ag 4d": {"electrons_per_atom": 9.7, "centre_eV": -5.39, "lower_mark_eV": -6.3, "upper_mark_eV": -4.2}, "Zn 3d": {"electrons_per_atom": 9.9, "centre_eV": -7.73, "lower_mark_eV": -8.2, "upper_mark_eV": -7.2}, "Ga 4s": {"electrons_per_atom": 1.3, "centre_eV": -6.76, "lower_mark_eV": -9.6, "upper_mark_eV": -2.3}, "Ga 4p": {"electrons_per_atom": 2.8, "centre_eV": -3.03, "lower_mark_eV": -7.4, "upper_mark_eV": -0.6}}, "states_at_the_fermi_level_per_eV_per_atom": 0.32, "mean_states_per_eV_per_atom_in_ranges_from_the_fermi_level": {"−1.5 to 0 eV": 0.43, "−0.3 to 0 eV": 0.35, "0 to 0.3 eV": 0.28, "0 to 1.5 eV": 0.23}, "shares_at_the_fermi_level_percent": {"Y 4d": 41, "Ga 4p": 41, "Ga 4s": 5, "Ag 4d": 2, "Zn 3d": 1, "the rest": 10}, "states_at_the_fermi_level_per_eV_per_atom_of_its_element": {"Y 4d": 0.66, "Ag 4d": 0.074, "Zn 3d": 0.016, "Ga 4s": 0.037, "Ga 4p": 0.33}}, "ground_state": {"method": "r²SCAN", "program": "our DFT code", "energy_above_hull_meV_per_atom": 42, "magnetic_order": "none"}, "notes_on_the_results": {"notes": ["Within 1.5 eV of the Fermi level the density of states, per eV and atom and averaged over about 0.1 eV, is highest (0.47) at −1.35 eV. Within 1.5 eV of the Fermi level it is lowest (0.095) at +1.20 eV."]}, "run_times": {"this_property": ["Our DFT code, r²SCAN single point with density of states (10 atoms, 324 k-points, 1,536-point k-mesh for the density of states): 32 s on 16 vCPUs (AMD EPYC)."]}}